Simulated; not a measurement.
{"formula": "BiSnSbO6", "space_group": "P-31c", "property": "point defect", "of": {"defect": "F on O's site"}, "method": {"name": "HSE06 supercell at one k-point, with the atoms held where r²SCAN left them after a search in PBEsol, and corrected for its size", "program": "VASP 6.6.1, with our DFT code for the band gap and the permittivities, and pydefect 0.10.1 for the correction"}, "notes": ["Charges from +1 to −1 were calculated, in a supercell of 72 atoms whose images lie 9.9 Å apart. There, at one mean-value k-point, away from Γ, VASP relaxed eleven defect structures with PBEsol, and then, with r²SCAN, the best at each charge that the defect held. A relaxation stops, often at its first step in the second functional, once it is predicted to gain under 4 meV more in the first or 8 meV in the second, and that gain is counted. One that runs out of steps may have up to 50 meV left. The size correction (after Kumagai and Oba) uses a static permittivity of 23 to 24 by axis.", "Only the nearest neighbours are listed, so longer bonds may be left out.", "In such a compound of Bi, HSE06's gap may be too wide as well as too narrow, and the levels' depths err with it.", "The remaining notes are on the crystal's structure and ground state.", "With spin–orbit coupling a gap in r²SCAN is usually too narrow, so it needn't be nearer the real one than the gap without."], "caution": "Some of these results are doubtful; see the notes after them.", "structure": {"cell": {"a": 5.359, "c": 9.925}, "sites": [["Bi", "2b", 0, 0, 0], ["Sn", "2c", "1/3", "2/3", 0.25], ["Sb", "2d", "2/3", "1/3", 0.25], ["O", "12i", 0.0104, 0.3699, 0.6395]], "relaxed_in": "r²SCAN", "starting_structure": "a calculated one from the Alexandria database"}, "values": {"host_band_gap_eV": 3.44, "stable_charges": null, "transition_levels": [{"charges": "+1/-1", "above_valence_band_eV": null, "below_conduction_band_eV": null}]}, "ground_state": {"method": "r²SCAN", "program": "our DFT code", "energy_above_hull_meV_per_atom": 29, "magnetic_order": "none"}, "notes_on_the_results": {"notes": ["VASP then ran HSE06 on four of the defect's structures and on the perfect cell, with the atoms held. Those are the states that were stable in r²SCAN or might become so, and the hybrid hasn't tested any other charge. The valence-band top is the perfect cell's highest level, moved by r²SCAN's step from its k-point to the true top, and the gap of 3.4 eV is HSE06's by our DFT code. These values leave out spin–orbit coupling, which narrows the ground state's gap by 0.38 eV.", "As the Fermi level rises through the gap, the defect's charge seems to go from +1 to −1. (+1/−1) isn't settled: at a charge of 0, the study in r²SCAN, with self-interaction taken out, traps its electron, and the hybrid binds it less than that study does, and by under 0.6 eV if at all, on a structure from that study. Whatever that state's energy, the charges +1 and −1 cross 2.81 eV above the valence-band top and 0.63 eV below the conduction-band bottom, so the donor level is at least that deep. The charge of −1 may not be stable at all, since the state at a charge of 0 may lie lower.", "Counting from the valence-band top, the study from r²SCAN's energies, in the same gap, has (+1/0) at 2.69 eV; (0/−1) at 2.83 eV. That study's energy at a charge of 0 isn't plain r²SCAN's, whose self-interaction tends to spread a carrier. The trapped electron's energy is taken from its orbital, as calculated in the same structure without that carrier. Not all of that study's levels are settled.", "At a charge of +1, it has 1 Sb at 2.12 Å, 1 Sn at 2.19 Å and 1 Bi at 2.59 Å, where O had 1 Sb at 1.99 Å, 1 Sn at 2.07 Å and 1 Bi at 2.40 Å. At a charge of −1, it has 1 Sn at 2.07 Å and 1 Bi at 2.33 Å, where O had 1 Sb at 1.99 Å, 1 Sn at 2.07 Å and 1 Bi at 2.40 Å (of which 1 Sb is now 2.69 Å away), and lies 0.8 Å off the site.", "With self-interaction taken out, the study in r²SCAN traps an electron 0.75 eV from the conduction-band bottom, at a charge of 0. Methods can differ by half an eV or more on such a carrier, even on one structure.", "These further numbers aren't settled. A state at a charge of 0 isn't counted, since a carrier is bound less than in r²SCAN with its self-interaction taken out. If it is counted, then by HSE06's own states, at +1, 0 and −1, the metastable (+1/0) lies 0.22 eV below the conduction-band bottom.", "The remaining notes are on the crystal's structure and ground state.", "Without spin–orbit coupling, a wide gap in r²SCAN of an oxide of Bi is typically within about 10% of the measured edge of absorption."], "on_the_method": {"known_error": "Twenty donors' levels were 0.13 eV from measured ones on average, but the eight deeper than 0.1 eV were 0.3 off and the worst 1.2."}}, "run_times": {"this_property": ["Our DFT code, r²SCAN single point (18 atoms, 48 k-points): 13 s on 4 vCPUs (AMD EPYC).", "Our DFT code, HSE06 single point (18 atoms, 48 k-points): 42 s on 16 vCPUs (AMD EPYC).", "Our DFT code, r²SCAN single point with band energies (18 atoms, 75 k-points, bands at 4 k-points): 10 s on 4 vCPUs (AMD EPYC).", "Our DFT code, r²SCAN DFPT Γ-point phonons, permittivity and Born charges with their ground state (18 atoms, 48 k-points, further k-points of its own for the field's response): 47 s on 16 vCPUs (AMD EPYC).", "pydefect, finite-size charge corrections, 16 runs: 2 to 3 s each on 4 vCPUs, summing to 44 s.", "Its runs, timed or not, include those on the perfect crystal, and the semilocal search for the defect's structures."]}}